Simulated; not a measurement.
{"formula": "Ca2SnIrO6", "space_group": "P2_1/c", "property": "relaxed structure and formation energy", "method": {"name": "r²SCAN", "program": "Our DFT code, and our DFT code for spin–orbit coupling, in r²SCAN's locally collinear form", "known_error": "On oxides and halides in our tests, it missed measured formation enthalpies by 0.07 eV per atom and volumes by 1% on average. Its competing phases and elements may have used any of our builds. Put on one zero, their energies agreed within 0.13 meV per atom in nine of ten, but about one magnetic run in fifty ended in another state."}, "notes": ["A learned potential took the relaxation's first steps, and DFT finished it. No distortion of lower symmetry was looked for, except any that an order of spins or orbitals brings, so the crystal may be unstable against one.", "The values with spin–orbit coupling rest on a further run, with no atom moved and the spins started along c. All the others leave it out. In our tests on six compounds, our DFT code and VASP differed by 0.01 eV per atom on average in the coupling's effect on the formation energy.", "The hull is built from a list of measured and predicted phases of these elements, in the same method. Most of those were relaxed by a learned potential and then loosely by DFT, which in a few left the potential's cell as it was.", "In our tests the cohesive energies of 22 transition metals missed by 0.4 eV per atom on average, and a compound carries its elements' errors in proportion.", "A label such as O1 counts that element's sites, in the structure's order.", "Our list of phases has no other structure of this formula, so none was compared.", "The relaxed crystal is itself among the listed phases, one from the Materials Project.", "Its gap is called direct or indirect in the zone of the magnetic cell, which is twice as large as the crystal's primitive cell and folds its bands.", "The magnetic orders were compared without spin–orbit coupling, which is strong on Ir, and can change which is lowest.", "r²SCAN can choose the wrong magnetic order, or give one to a crystal that really has none."], "caution": "Some of these results are doubtful; see the notes after them.", "structure": {"cell": {"a": 5.426, "b": 5.683, "c": 9.392, "beta": 124.32}, "sites": [["Ca", "4e", 0.2683, 0.058, 0.7505], ["Sn", "2a", 0, 0, 0], ["Ir", "2d", 0.5, 0, 0.5], ["O", "4e", 0.151, 0.0404, 0.2556], ["O", "4e", 0.2527, 0.6973, 0.0524], ["O", "4e", 0.3595, 0.1982, 0.0538]], "relaxed_in": "r²SCAN", "before_relaxation": {"source": "a calculated one from the Alexandria database", "space_group": "P2_1/c", "cell": {"a": 5.508, "b": 5.71, "c": 9.56, "beta": 124.47}, "sites": [["Ca", "4e", 0.2676, 0.058, 0.7509], ["Sn", "2a", 0, 0, 0], ["Ir", "2d", 0.5, 0, 0.5], ["O", "4e", 0.147, 0.0401, 0.2547], ["O", "4e", 0.2571, 0.6976, 0.0565], ["O", "4e", 0.3648, 0.2018, 0.0554]]}}, "values": {"formation_energy_eV_per_atom": -2.143, "energy_above_hull_meV_per_atom": 57, "cohesive_energy_eV_per_atom": 5.3, "band_gap_eV": 0.38, "gap_is_direct": false, "least_direct_gap_eV": 0.4, "density_g_per_cm3": 6.76, "volume_Å3_per_atom": 11.96, "magnetic_order": "antiferromagnetic", "kind_of_order_is_decided_in_this_method": true, "net_moment_μB_per_formula_unit": 0.0, "formation_energy_with_spin_orbit_eV_per_atom": -2.161, "band_gap_with_spin_orbit_eV": 0.42, "dimensions_of_bonding": 3, "is_polar": false, "nearest_neighbours_Å": {"Ir–O": 2.0, "Sn–O": 2.05, "Ca–O": 2.31}, "neighbours": {"Ca": "8 O at 2.31 to 2.76 Å [1 more O at 3.23 Å]", "Sn": "6 O (2 at 2.05, 2 at 2.07 and 2 at 2.08 Å) [SnO₆ octahedron]", "Ir": "6 O (2 at 2.00, 2 at 2.01 and 2 at 2.05 Å) [IrO₆ octahedron, angles 87 to 93°]", "O1": "1 Ir at 2.00 Å, 1 Sn at 2.07 Å and 2 Ca at 2.31 and 2.38 Å", "O2": "1 Ir at 2.01 Å, 1 Sn at 2.08 Å and 3 Ca (1 at 2.32, 1 at 2.59 and 1 at 2.76 Å)", "O3": "1 Ir at 2.05 Å, 1 Sn at 2.05 Å (Ir–O–Sn 146°) and 3 Ca (1 at 2.32, 1 at 2.57 and 1 at 2.72 Å)"}, "shortest_distances_of_other_pairs_Å": {"Ca–Ir": 3.17, "Ca–Sn": 3.18, "Ca–Ca": 3.8, "Sn–Ir": 3.88}, "lowest_mixture_of_other_formulas": [{"formula": "CaIrO3", "space_group": "Cmcm", "share_of_atoms": 0.5, "formation_energy_eV_per_atom": -1.9, "structure_is_from": "the Materials Project"}, {"formula": "CaSnO3", "space_group": "Pnma", "share_of_atoms": 0.5, "formation_energy_eV_per_atom": -2.5, "structure_is_from": "the Materials Project"}], "energy_above_that_mixture_meV_per_atom": 57}, "notes_on_the_results": {"notes": ["Through its 8 O, Ca shares faces with 1 Sn and 1 Ir, edges with 4 Ca, 2 Sn and 2 Ir, and corners with 6 Ca, 1 Sn and 1 Ir. Through its 6 O, Sn shares faces with 2 Ca, edges with 4 Ca, and corners with 2 Ca and 6 Ir. Through its 6 O, Ir shares faces with 2 Ca, edges with 4 Ca, and corners with 2 Ca and 6 Sn.", "The formation energy is relative to fcc Ca, grey Sn, fcc Ir and O₂ molecules.", "Spin–orbit coupling changes the gap by at most a third, and on average narrows the direct gaps by under a third of the least one, so the bands are taken not to be inverted by it.", "Without a U, the gap in r²SCAN of a compound with moments on an open d shell can be several times too narrow.", "Spin–orbit coupling takes its largest spin moment from 0.45 to 0.13 μB.", "The two runs' gaps are 0.42 eV with the coupling and 0.40 eV without it. The gap with the coupling is given as it stands, so its difference from the ground state's own gap includes the change of PAW data. With the coupling, single spins ended up to 88° from their starting order and axis, so its changes include that.", "With spin–orbit coupling, Ir's spin density can point many ways within each atom, and r²SCAN has no unique form for that. The run with it takes the locally collinear form, which follows the spin's direction at each point. The gap and Ir's spin can depend strongly on that choice, and on the code. The projected form, which is our DFT code's default and takes only the spin along one axis, tends to give narrower gaps, and the multicollinear form wider ones. None is known to be the most accurate. We haven't tested this form's energies or densities of states against another code."]}, "run_times": {"relaxation_and_ground_state": ["The learned potential PET-MAD, first guess at the structure, which DFT may not use (20 atoms): 20 s on 4 vCPUs (AMD EPYC).", "Our DFT code, r²SCAN single point, 2 runs (20 atoms): 14 s (72 k-points, light settings) and 22 s (36 k-points, spin-polarised) on 4 vCPUs (AMD EPYC).", "Our DFT code, r²SCAN single point, 13 runs (spin-polarised): from 11 s (20 atoms, 72 k-points, light settings) to 32 s (40 atoms, 80 k-points) on 16 vCPUs (AMD EPYC), summing to 4.0 min.", "Our DFT code, r²SCAN relaxation (20 atoms, 160 k-points, spin-polarised, 8 steps): 58 s on 16 vCPUs (AMD EPYC).", "Our DFT code, r²SCAN single point with band energies, 3 runs (40 atoms, 80 k-points, spin-polarised): from 45 s (bands at 23 k-points) to 98 s (bands at 114 k-points) on 16 vCPUs (AMD EPYC), summing to 3.3 min.", "Our DFT code, r²SCAN single point with band energies (40 atoms, 32 k-points, bands at 15 k-points, spin-polarised): 49 s on 16 vCPUs (Intel Xeon).", "Our DFT code, r²SCAN+SOC single point with band energies (40 atoms, 32 k-points, bands at 15 k-points, with a search for the band edges over many further k-points): 4.5 min on 16 vCPUs (Intel Xeon).", "Together these used 3.7 vCPU-hours."]}}